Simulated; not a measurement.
{"formula": "IrSbSe", "space_group": "P2_13", "property": "band gap under pressure", "method": {"name": "r²SCAN, from cells of slightly less and more volume with the shape and atoms relaxed, at 0 K", "program": "dft", "known_error": "In our tests of r²SCAN on nine mostly stiff crystals without moments, the gap's dE/d ln V was on average 1.0 eV from the measured one and its dE/dP 7 meV per GPa, though a soft crystal's error per GPa can be many times that."}, "notes": ["The slopes leave out spin–orbit coupling, which can change them.", "The remaining notes are on the crystal's structure and ground state.", "The gap in r²SCAN is typically 20 to 30% too narrow, by our tests."], "caution": "Some of these results are doubtful; see the notes after them.", "values": {"gap_slope_with_pressure_meV_per_GPa": null, "gap_slope_with_log_volume_eV": null, "least_direct_gap_slope_with_log_volume_eV": -1.17, "hydrostatic_bulk_modulus_GPa": 142}, "structure": {"cell": {"a": 6.229}, "sites": [["Ir", "4a", 0.2541, 0.2541, 0.2541], ["Sb", "4a", 0.626, 0.626, 0.626], ["Se", "4a", 0.8703, 0.8703, 0.8703]], "relaxed_in": "r²SCAN", "starting_structure": "a calculated one from the Materials Project"}, "ground_state": {"method": "r²SCAN", "program": "dft", "energy_above_hull_meV_per_atom": 0, "band_gap_eV": 1.48, "band_gap_with_spin_orbit_eV": 1.4, "magnetic_order": "none"}, "notes_on_the_results": {"notes": ["With 2% less and more volume (steps of 0.02 in ln V), and the shape and atoms relaxed, the pressure changes by +2.99 and −2.70 GPa, which is a bulk modulus of 142 GPa.", "The r²SCAN gap changes by +14 meV when squeezed and by −66 meV when stretched. Those make no single slope, as the bottom of the conduction bands moves to another k-point when squeezed. The squeezed side alone gives a dE/d ln V of −0.70 eV and the stretched side −3.31, and neither counts as a result.", "The least direct gap changes by +23 meV when squeezed and by −24 meV when stretched, so its dE/d ln V is −1.17 eV and its dE/dP is 8.2 meV per GPa."]}, "run_times": {"this_property": ["r²SCAN relaxation in a fixed cell, 3 runs (12 atoms, 250 k-points): from 14 s (1 step) to 73 s (5 steps) on 16 vCPUs, summing to 2.1 min.", "r²SCAN single point with band energies, 3 runs (12 atoms, 54 k-points, bands at 34 k-points): 38 to 42 s each on 4 vCPUs (Intel Xeon), summing to 2.0 min.", "Together these used 41 vCPU-minutes."]}}